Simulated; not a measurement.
{"formula": "BaMg2Ga6", "space_group": "Immm", "property": "electric field gradients and quadrupole couplings", "method": {"name": "r²SCAN", "program": "dft", "known_error": "In our tests on 74 crystals, 83 quadrupole couplings of various elements lay typically 10% from the measured ones, and within 25% four times in five, though small ones can be far off."}, "notes": ["The gradients are for atoms at rest. Vzz is the tensor's principal value of largest size. A coupling is the size of eQVzz/h, for the isotope's tabulated quadrupole moment Q (Stone, IAEA, INDC(NDS)-0833, 2021). A site's number counts its element's sites in the structure's order."], "caution": "Some of these results are doubtful; see the notes after them.", "values": {"sites": {"Ba": {"Vzz_1e21_V_per_m2": 5.55, "asymmetry": 0.16, "isotope": "137Ba", "quadrupole_coupling_size_MHz": 31.7, "highest_NQR_line_MHz": 15.9}, "Mg": {"Vzz_1e21_V_per_m2": -0.88, "asymmetry": 0.26, "isotope": "25Mg", "quadrupole_coupling_size_MHz": 4.24, "highest_NQR_line_MHz": 1.26}, "Ga1": {"Vzz_1e21_V_per_m2": 3.39, "asymmetry": 0.13, "Vzz_axis": "along a", "isotope": "69Ga", "quadrupole_coupling_size_MHz": 14.0, "highest_NQR_line_MHz": 7.04}, "Ga2": {"Vzz_1e21_V_per_m2": 5.94, "asymmetry": 0.38, "Vzz_axis": "at 78° to its shortest bond (to Ga)", "isotope": "69Ga", "quadrupole_coupling_size_MHz": 24.6, "highest_NQR_line_MHz": 12.6}}}, "structure": {"cell": {"a": 4.333, "b": 7.648, "c": 11.961}, "sites": [["Ba", "2a", 0, 0, 0], ["Mg", "4j", 0.5, 0, 0.3764], ["Ga", "4h", 0, 0.1633, 0.5], ["Ga", "8l", 0, 0.2908, 0.3051]], "relaxed_in": "r²SCAN", "starting_structure": "a calculated one from the Alexandria database"}, "ground_state": {"method": "r²SCAN", "program": "dft", "energy_above_hull_meV_per_atom": 53, "magnetic_order": "none"}, "notes_on_the_results": {"notes": ["By Löwdin's projections, Ga1's p orbital along the axis of Vzz holds 0.98 electrons, and the two across it 0.84 each on average; Ga2's p orbital along the axis of Vzz holds 0.71 electrons, and the two across it 0.81 each on average. These counts move charge from anions to cations, so they compare only between sites with like neighbours, and to about 0.03 electron. In our tests an imbalance of under 0.2 electron followed the gradient poorly.", "At Ba and Mg, a coarser mesh of k-points may change the gradient by up to a quarter, or by 0.04 × 10²¹ V/m² where it is small."]}, "run_times": {"this_property": ["r²SCAN single point with electric field gradients, 2 runs (9 atoms): 16 s (1,080 k-points) and 20 s (2,304 k-points) on 16 vCPUs (AMD EPYC).", "r²SCAN single point (9 atoms, 540 k-points): 35 s on 4 vCPUs (AMD EPYC).", "Together these used 12 vCPU-minutes."]}}